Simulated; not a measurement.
{"series": "A surface atom takes a neighbour's end group (the surface: Si₀.₅Ge₀.₅(100)-(2×1), with one X on each dimer atom; the site: atom 54, (*Si)GeX₃; the atom's end groups: X₃; the atom's bonds to the solid: 1; the earlier steps: 2 × X₂; the group that moves: X)", "what_changes": "the halogen X", "about": "These values are gathered from the members' own records, and the series may have further members that aren't given here. A pair of members is compared in the methods that have both. The methods disagree on it if two put it in opposite orders, each by more than any stated margin, and it's otherwise too close to tell if one is within that margin. Signs are counted likewise. A percentage is null where the mean size is within the margin. Agreement between methods doesn't show that they're right.", "quantities": [{"quantity": "the reaction energy, in eV", "methods_and_checks": ["Plane-wave PAW DFT on slabs in VASP 6.6.1, with no zero-point terms. A learned potential proposed the structures, r²SCAN+rVV10 converged them, and any other method is a single point on those. Against seven measured activation energies of eliminations from silanes, halodisilanes and germanes in the gas, r²SCAN+rVV10 with zero-point terms was off by 0.18 eV on average (8%), and missed our mark on the changes between like reactions (0.28 eV off, or about 100% of their mean size). On those molecules ωB97M-V (7%) and CCSD(T) (5%) met our marks. Taking SiF₂, SiCl₂, GeCl₂ or GeBr₂ out of a whole dimer on a perfect (100) terrace needed about twice the energy that their measured desorption temperatures imply (2.1 eV or 93% more, for an assumed prefactor of 10¹⁴ per second), which missed our mark, so a real face probably loses them by another route. These checks, and any counts of repeated searches, are from calculations in our DFT code, another code. The quickest 26 of 28 steps that were searched afresh in both codes had the same sort of outcome, though in one a search found only a part of the path. Their r²SCAN+rVV10 barriers and other energies differed by a mean 0.018 eV (under 2%), and by at most 0.05 eV but for two reaction energies (0.13 and 0.28 eV), whose searches probably found different products. The other 2 weren't compared. RPBE has no dispersion term, so can put a state that dispersion binds, as it does a large adsorbed molecule, far too high. The methods' agreement is therefore also counted without it. A value “on a cluster” is a hybrid's on the slab, corrected to the named method on a cluster that is cut from it, and so isn't independent of that hybrid's."], "members": [{"member": "F", "note": "Its own record lists a doubt. Earlier steps left its group in a pit, and the value includes the relief of any strain there.", "r²SCAN+rVV10": 1.77, "HSE06-D3(BJ)": 1.52, "rev-vdW-DF2": 1.29, "RPBE": 0.06, "ωB97M-V on a cluster": 1.85}, {"member": "Cl", "note": "Its own record lists a doubt. Earlier steps left its group in a pit, and the value includes the relief of any strain there. Its layer is crowded, and the value includes that strain or its relief.", "r²SCAN+rVV10": -0.51, "HSE06-D3(BJ)": -0.34, "rev-vdW-DF2": -0.64, "RPBE": -3.1, "ωB97M-V on a cluster": -0.23}], "agreement": {"margin": 0.03, "all methods but RPBE and ωB97M-V on a cluster": {"on_each_member's_sign": {"agree": 2, "disagree": 0}, "on_each_pair's_order": {"agree": 1, "disagree": 0}}, "all methods": {"on_each_member's_sign": {"agree": 2, "disagree": 0}, "on_each_pair's_order": {"agree": 1, "disagree": 0}}, "HSE06-D3(BJ) against r²SCAN+rVV10": {"on_each_member's_sign": {"agree": 2, "disagree": 0}, "on_each_pair's_order": {"agree": 1, "disagree": 0}, "mean_difference": -0.04, "mean_absolute_difference_as_percent_of_the_mean_size": 18.4, "mean_absolute_difference_in_changes_between_members_as_percent_of_their_mean_size": 18.4}, "rev-vdW-DF2 against r²SCAN+rVV10": {"on_each_member's_sign": {"agree": 2, "disagree": 0}, "on_each_pair's_order": {"agree": 1, "disagree": 0}, "mean_difference": -0.305, "mean_absolute_difference_as_percent_of_the_mean_size": 26.8, "mean_absolute_difference_in_changes_between_members_as_percent_of_their_mean_size": 15.4}, "RPBE against r²SCAN+rVV10": {"on_each_member's_sign": {"agree": 2, "disagree": 0}, "on_each_pair's_order": {"agree": 1, "disagree": 0}, "mean_difference": -2.15, "mean_absolute_difference_as_percent_of_the_mean_size": 188.6, "mean_absolute_difference_in_changes_between_members_as_percent_of_their_mean_size": 38.6}, "ωB97M-V on a cluster against r²SCAN+rVV10": {"on_each_member's_sign": {"agree": 2, "disagree": 0}, "on_each_pair's_order": {"agree": 1, "disagree": 0}, "mean_difference": 0.18, "mean_absolute_difference_as_percent_of_the_mean_size": 15.8, "mean_absolute_difference_in_changes_between_members_as_percent_of_their_mean_size": 8.8}}}]}